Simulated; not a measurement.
{"formula": "Na3Ca2ReO6", "space_group": "C2/m", "property": "magnetic ground state among collinear orders", "method": {"name": "r²SCAN", "program": "dft", "known_error": "On insulators without a U in our tests, it told rightly whether a magnet has a net moment or is an antiferromagnet in 124 of 135, missed measured ordered moments by 0.4 μB on average, and gave an order to 9 of 22 that really have none. Its competing phases and elements may have used any of our builds. Put on one zero, their energies agreed within 0.13 meV per atom in nine of ten, but about one magnetic run in fifty ended in another state."}, "notes": ["The moments are spins alone, and a site's is that within a sphere whose radius is about 0.4 of its atom's shortest bond. That holds only a third to three quarters of a 4d or 5d ion's spin.", "A label such as O1 counts that element's sites, in the structure's order.", "The values with spin–orbit coupling rest on a further run, with no atom moved and the spins started along c. All the others leave it out.", "The magnetic orders were compared without spin–orbit coupling, which is strong on Re, and can change which is lowest."], "caution": "Some of these results are doubtful; see the notes after them.", "structure": {"cell": {"a": 5.678, "b": 9.839, "c": 5.74, "beta": 109.4}, "sites": [["Na", "2a", 0, 0, 0], ["Na", "4g", 0, 0.3369, 0], ["Ca", "4h", 0, 0.1681, 0.5], ["Re", "2d", 0, 0.5, 0.5], ["O", "4i", 0.2821, 0, 0.7045], ["O", "8j", 0.2186, 0.3538, 0.715]], "relaxed_in": "r²SCAN", "starting_structure": "a calculated one from the Alexandria database"}, "values": {"magnetic_order": "antiferromagnetic", "kind_of_order_is_decided_in_this_method": true, "net_moment_μB_per_formula_unit": 0.0, "site_moments_μB": {"Re": [0.92, -0.92], "O1": [0.05, -0.05], "O2": [0.08, -0.08, 0.05, -0.05]}, "with_spin_orbit": {"sizes_of_spin_moments_μB": {"Re": 0.89}}, "without_it_on_the_same_k_points": {"sizes_of_spin_moments_μB": {"Re": 0.92}}, "list_of_orders_from_another_structure_or_filling": [{"order": "spins opposed in none of the Re–Re pairs at 5.68 Å, all at 5.74 Å and all at 6.60 Å", "energy_meV_per_magnetic_atom": -4.1}, {"order": "spins opposed in 2/3 of the Re–Re pairs at 5.68 Å, all at 5.74 Å and all at 6.60 Å", "energy_meV_per_magnetic_atom": -3.9}, {"order": "the ground state's order (spins opposed in 2/3 of the Re–Re pairs at 5.68 Å, none at 5.74 Å and all at 6.60 Å)", "energy_meV_per_magnetic_atom": -3.7}, {"order": "spins opposed in 2/3 of the Re–Re pairs at 5.68 Å, all at 5.74 Å and none at 6.60 Å", "energy_meV_per_magnetic_atom": -3.1}, {"order": "parallel spins", "energy_meV_per_magnetic_atom": 0}]}, "ground_state": {"method": "r²SCAN", "program": "dft", "energy_above_hull_meV_per_atom": 45}, "notes_on_the_results": {"notes": ["By their coarse meshes of k-points, the list's energies can be several meV off.", "The runs in the list of orders had another structure, spin state or filling of the orbitals than the ground state, so their energies don't measure the coupling of its spins.", "Spins are opposed in 2/3 of the Re–Re pairs at 5.68 Å and in none at 5.74 Å. The spins form alternating (110) layers, 4.7 Å apart.", "This is the lowest state found from seven collinear starts. The list's distances and energies, per Re, are from rougher runs with fewer k-points, on the structure to which parallel spins first relaxed. With the two compared states relaxed and with the full k-points, this state lies 1.7 meV per Re below parallel spins. The order that is lowest in the list has no final run to set against this one, so the pattern of the opposed spins is in doubt. The list leaves out further states, from +0.3 up.", "Parallel spins gain 51 meV per Re by a distortion that changes the crystal's symmetry, to which an opposed order led, and the comparison allows for that.", "In its magnetic order, a distortion shifts atoms by up to 0.05 Å, which is averaged out in the structure that is given. Before that averaging, Re has 6 O (2 at 1.97, 2 at 1.98 and 2 at 2.07 Å).", "Without a U, the gap in r²SCAN of a compound with moments on an open d shell can be several times too narrow."]}}